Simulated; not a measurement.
{"material": "amorphous Al₀.₉Hf₀.₁O₁.₅₅ on InGaAs₂", "family": "amorphous insulators on silicon, germanium and other cubic channels", "design": {"channel": "InGaAs2", "host": "Al", "guest": "Hf", "share": 0.1, "nitrogen": 0}, "what": "one periodic stack of amorphous Al₀.₉Hf₀.₁O₁.₅₅ and InGaAs₂(001), with two interfaces", "formula": "Al58Ga24Hf6In24As40O111", "method": "A stack is periodic, with two abrupt interfaces on InGaAs₂(001), and has no native oxide, interlayer, hydrogen or fixed charge. Both of the channel's faces end in Ga and In. The insulator has just enough extra anions to take the electrons of the faces' cut bonds. The channel is an unstrained, ordered cell of eight atoms, and not a random alloy. The insulator was melted and quenched between the faces by the learned potential PET-MAD, with every mass set to 25 u, under restraints that keep the channel whole, its back bonds free of anions, the anions apart and the film unpolarised. Then r²SCAN relaxed it for up to about eight steps at one k-point, with the channel's inner planes held, and lined up the two sides by the potentials at their atoms. The insulator's edges are medians over 6 cells of the glass alone, which PET-MAD quenched and r²SCAN relaxed. They are from PBE0 with 1/ε∞ of exact exchange, in one snapshot of PET-MAD's zero-point and 300 K vibrations. The channel's edges are HSE06's at r²SCAN's lattice, with the valence edge raised as spin–orbit coupling raises r²SCAN's. The code is our DFT code, but for the channel's lattice and spin–orbit shift and the glass's ε∞, which are VASP's.", "check_against_measurements": {"summary": "This method failed its check, against internal photoemission from one group on 12 channels and photoemission from seven groups on silicon. Between channels, a change in the insulator's conduction edge over the channel's valence edge was 0.68 eV off (root mean square), where 0.5 was allowed and predicting no change gives 0.70. A change of insulator was 0.69 eV off for electrons, against 0.64, and 0.87 for holes, against 0.92. Without silica, both were about twice as far off as predicting no change. Against internal photoemission, the conduction edges of insulators other than silica lay 0.5 eV too low on silicon, on average, and 0.5 eV too high on germanium. Barriers for holes were 0.7 eV too high on average, and Al₂O₃'s and HfO₂'s on silicon 0.9 to 2.3 eV too high. Nine of the alloy channels weren't compared, SiGe among them. The channel's gap, which the barrier for electrons subtracts, is unchecked, as are the density, the permittivity and the bonds.", "properties": {}}, "caveats": ["The potential feels no long-range field, and it sets where the ions near the interface end up, and so the interface's dipole. Melting eight pairs again in r²SCAN moved their mean barriers by up to 0.7 eV, and the standard errors leave that out.", "A stack has a gap if r²SCAN gives it over 0.3 eV at its one k-point. The others are averaged in, and the mean is unsound if they are the majority.", "By our own rule, a cell is partly crystallised if its cations' strongest Bragg peak is over half a perfect crystal's. Glassy ones have 0.15 to 0.4 of it, and some lie between.", "The hybrid's gaps of these glasses can miss those of real films by about 2 eV either way. Silica's is 9.9 eV against a measured 8.9 (Afanas'ev and Stesmans, 2000)."], "against_photoemission": "This very pair wasn't compared. In the check's Al₂O₃ on InGaAs₂, the insulator's conduction edge over the channel's valence edge is 0.27 eV below one group's measured value, and the barrier for holes is 1.33 eV above what follows from that group's gap of the insulator. This design may miss by another amount.", "this_stack": {"electron_barrier_ev": 2.419, "hole_barrier_ev": 4.167, "r2scan_gap_at_one_k_point_ev": 1.46}, "mean_of_all_stacks": {"electron_barrier_ev": 2.952, "hole_barrier_ev": 3.634, "percent_with_a_gap": 100.0}, "partly_crystallised": false, "strongest_bragg_peak_of_the_cations": 0.182, "mean_atom_of_the_channel_faces": {"bonds_to_insulator_anions": 2.375, "bonds_to_insulator_cations": 0.562, "bonds_along_the_face": 0.0, "share_with_under_four_bonds": 0.0}, "largest_force_left_ev_angstrom": 0.08, "quench_ps": 13.8, "structure_from_learned_potential": {"lattice_angstrom": [[11.782, 0.0, 0.0], [0.0, 11.782, 0.0], [0.0, 0.0, 31.439]], "sites_fractional": [["Ga", 0.9758, 0.9899, 0.445], ["In", 0.2809, 0.2693, 0.4766], ["Ga", 0.0115, 0.5209, 0.4745], ["In", 0.3338, 0.814, 0.4833], ["Ga", 0.5234, 0.0047, 0.4642], ["In", 0.7071, 0.24, 0.4798], ["Ga", 0.4948, 0.4888, 0.4592], ["In", 0.7664, 0.7725, 0.4656], ["As", 0.1199, 0.3769, 0.4298], ["As", 0.3842, 0.1233, 0.4245], ["As", 0.1196, 0.8554, 0.4228], ["As", 0.3854, 0.6455, 0.4263], ["As", 0.6143, 0.3639, 0.4177], ["As", 0.865, 0.1484, 0.4191], ["As", 0.6252, 0.8779, 0.4154], ["As", 0.891, 0.629, 0.4231], ["Ga", 0.0027, 0.2558, 0.3764], ["In", 0.2429, 0.9936, 0.3771], ["Ga", 0.0021, 0.7506, 0.3737], ["In", 0.2485, 0.5045, 0.3785], ["Ga", 0.4949, 0.2422, 0.3737], ["In", 0.755, 0.0078, 0.3715], ["Ga", 0.5025, 0.7521, 0.3737], ["In", 0.754, 0.5019, 0.3763], ["As", 0.1151, 0.125, 0.3279], ["As", 0.385, 0.375, 0.3279], ["As", 0.1151, 0.625, 0.3279], ["As", 0.385, 0.875, 0.3279], ["As", 0.6151, 0.125, 0.3279], ["As", 0.885, 0.375, 0.3279], ["As", 0.6151, 0.625, 0.3279], ["As", 0.885, 0.875, 0.3279], ["Ga", 0.0, 0.0, 0.2811], ["In", 0.25, 0.25, 0.2811], ["Ga", 0.0, 0.5, 0.2811], ["In", 0.25, 0.75, 0.2811], ["Ga", 0.5, 0.0, 0.2811], ["In", 0.75, 0.25, 0.2811], ["Ga", 0.5, 0.5, 0.2811], ["In", 0.75, 0.75, 0.2811], ["As", 0.1151, 0.375, 0.2342], ["As", 0.385, 0.125, 0.2342], ["As", 0.1151, 0.875, 0.2342], ["As", 0.385, 0.625, 0.2342], ["As", 0.6151, 0.375, 0.2342], ["As", 0.885, 0.125, 0.2342], ["As", 0.6151, 0.875, 0.2342], ["As", 0.885, 0.625, 0.2342], ["Ga", 0.0, 0.25, 0.1874], ["In", 0.25, 0.0, 0.1874], ["Ga", 0.0, 0.75, 0.1874], ["In", 0.25, 0.5, 0.1874], ["Ga", 0.5, 0.25, 0.1874], ["In", 0.75, 0.0, 0.1874], ["Ga", 0.5, 0.75, 0.1874], ["In", 0.75, 0.5, 0.1874], ["As", 0.1151, 0.125, 0.1405], ["As", 0.385, 0.375, 0.1405], ["As", 0.1151, 0.625, 0.1405], ["As", 0.385, 0.875, 0.1405], ["As", 0.6151, 0.125, 0.1405], ["As", 0.885, 0.375, 0.1405], ["As", 0.6151, 0.625, 0.1405], ["As", 0.885, 0.875, 0.1405], ["Ga", 0.9954, 0.0018, 0.0934], ["In", 0.2453, 0.2573, 0.0932], ["Ga", 0.007, 0.4933, 0.0943], ["In", 0.2515, 0.7514, 0.0935], ["Ga", 0.5051, 0.9936, 0.0953], ["In", 0.7579, 0.2429, 0.093], ["Ga", 0.5053, 0.4992, 0.0957], ["In", 0.7535, 0.7479, 0.0929], ["As", 0.1108, 0.3742, 0.0431], ["As", 0.3941, 0.1275, 0.0539], ["As", 0.1194, 0.8893, 0.0481], ["As", 0.3867, 0.6182, 0.0509], ["As", 0.6378, 0.3885, 0.0511], ["As", 0.8873, 0.122, 0.0385], ["As", 0.6214, 0.8769, 0.0461], ["As", 0.8941, 0.6178, 0.0487], ["Ga", 0.0041, 0.2472, 0.9888], ["In", 0.2353, 0.0461, 0.0066], ["Ga", 0.0386, 0.7249, 0.011], ["In", 0.2635, 0.4928, 0.0003], ["Ga", 0.5024, 0.2694, 0.0161], ["In", 0.7449, 0.998, 0.9925], ["Ga", 0.4762, 0.7639, 0.0085], ["In", 0.7779, 0.4917, 0.9949], ["O", 0.4091, 0.6786, 0.6353], ["O", 0.0875, 0.723, 0.7623], ["O", 0.6641, 0.9382, 0.8565], ["O", 0.2737, 0.3778, 0.746], ["Al", 0.0528, 0.8385, 0.5868], ["O", 0.722, 0.687, 0.8111], ["O", 0.5398, 0.2537, 0.9572], ["O", 0.0842, 0.9576, 0.556], ["Al", 0.1517, 0.8178, 0.796], ["O", 0.7354, 0.5623, 0.5753], ["O", 0.5041, 0.3792, 0.8882], ["O", 0.6096, 0.0952, 0.4997], ["Al", 0.2189, 0.315, 0.7919], ["O", 0.2799, 0.0377, 0.9412], ["O", 0.3534, 0.0281, 0.8273], ["Hf", 0.0877, 0.0745, 0.7415], ["O", 0.9043, 0.4659, 0.5108], ["Al", 0.6546, 0.1976, 0.664], ["O", 0.7654, 0.1953, 0.705], ["Al", 0.9906, 0.6587, 0.7308], ["O", 0.135, 0.5997, 0.8991], ["O", 0.8816, 0.9975, 0.6063], ["O", 0.2036, 0.1767, 0.5325], ["Al", 0.0562, 0.6178, 0.6323], ["Al", 0.3188, 0.9188, 0.6981], ["O", 0.7838, 0.6493, 0.9552], ["O", 0.7365, 0.7656, 0.6267], ["Al", 0.14, 0.2073, 0.582], ["O", 0.1468, 0.1871, 0.9709], ["Al", 0.645, 0.4196, 0.9006], ["O", 0.3519, 0.4373, 0.6452], ["Al", 0.8663, 0.2254, 0.8024], ["Al", 0.6256, 0.0627, 0.8269], ["Al", 0.4036, 0.6536, 0.5782], ["O", 0.8537, 0.3628, 0.7796], ["Al", 0.4511, 0.3003, 0.6377], ["O", 0.7211, 0.287, 0.905], ["Hf", 0.9068, 0.9983, 0.5363], ["Al", 0.6367, 0.793, 0.8381], ["O", 0.701, 0.5181, 0.7344], ["O", 0.4206, 0.3335, 0.5814], ["O", 0.6205, 0.7572, 0.7348], ["O", 0.3257, 0.2441, 0.667], ["Al", 0.1906, 0.6425, 0.5474], ["Al", 0.3441, 0.5128, 0.7462], ["O", 0.8787, 0.372, 0.5942], ["Al", 0.8664, 0.311, 0.9188], ["O", 0.2478, 0.5496, 0.7027], ["O", 0.6327, 0.4877, 0.9501], ["O", 0.7645, 0.8735, 0.9446], ["O", 0.9848, 0.0965, 0.68], ["Al", 0.4276, 0.7309, 0.912], ["Hf", 0.587, 0.9155, 0.7237], ["O", 0.024, 0.699, 0.6776], ["O", 0.8287, 0.5342, 0.6689], ["Al", 0.8564, 0.2265, 0.5849], ["O", 0.9335, 0.5755, 0.6036], ["Al", 0.5127, 0.0108, 0.6387], ["O", 0.8873, 0.8898, 0.8053], ["O", 0.3123, 0.7304, 0.5413], ["O", 0.3696, 0.0008, 0.6538], ["O", 0.2975, 0.805, 0.8041], ["O", 0.4776, 0.8812, 0.9134], ["O", 0.1316, 0.9687, 0.7939], ["O", 0.7246, 0.9406, 0.5559], ["O", 0.5286, 0.1706, 0.6235], ["Al", 0.8657, 0.4971, 0.561], ["O", 0.3274, 0.4775, 0.9354], ["O", 0.1489, 0.112, 0.8757], ["O", 0.4982, 0.541, 0.5657], ["O", 0.4616, 0.5286, 0.7091], ["Hf", 0.634, 0.1245, 0.565], ["O", 0.9438, 0.5734, 0.8276], ["O", 0.8947, 0.3514, 0.6845], ["Al", 0.2133, 0.0653, 0.8258], ["O", 0.9939, 0.1703, 0.5877], ["O", 0.387, 0.6361, 0.8721], ["O", 0.2298, 0.8089, 0.6924], ["O", 0.4065, 0.3903, 0.4967], ["O", 0.4899, 0.8911, 0.5035], ["Al", 0.3876, 0.6907, 0.8193], ["O", 0.6452, 0.0474, 0.9367], ["Al", 0.6352, 0.9047, 0.9122], ["Al", 0.5608, 0.736, 0.6362], ["O", 0.4156, 0.9099, 0.739], ["Al", 0.8357, 0.4537, 0.7201], ["Al", 0.9305, 0.2189, 0.7021], ["O", 0.6331, 0.7463, 0.8919], ["O", 0.0613, 0.9013, 0.6374], ["O", 0.4992, 0.7959, 0.8185], ["O", 0.3828, 0.3537, 0.996], ["Al", 0.6136, 0.1812, 0.9174], ["Al", 0.7736, 0.0968, 0.7457], ["Hf", 0.2002, 0.3735, 0.6842], ["Al", 0.8114, 0.6202, 0.8509], ["O", 0.7632, 0.9536, 0.7353], ["O", 0.1834, 0.1709, 0.7867], ["O", 0.222, 0.0402, 0.7069], ["Al", 0.299, 0.4136, 0.5925], ["O", 0.6029, 0.5023, 0.5022], ["Al", 0.5109, 0.3999, 0.5399], ["O", 0.0916, 0.2606, 0.7107], ["Al", 0.9965, 0.0955, 0.8868], ["O", 0.807, 0.1547, 0.5381], ["O", 0.3283, 0.3338, 0.831], ["O", 0.8717, 0.7381, 0.879], ["Al", 0.7183, 0.6649, 0.7542], ["O", 0.0777, 0.3626, 0.808], ["Al", 0.5966, 0.4912, 0.6912], ["O", 0.0086, 0.9145, 0.7254], ["Al", 0.422, 0.3537, 0.9413], ["Al", 0.0157, 0.0481, 0.6285], ["Al", 0.3648, 0.5731, 0.6689], ["O", 0.1868, 0.5499, 0.8246], ["O", 0.1659, 0.1037, 0.6216], ["O", 0.8542, 0.7227, 0.7392], ["O", 0.6665, 0.7402, 0.5184], ["Al", 0.8817, 0.8689, 0.7521], ["O", 0.9169, 0.8187, 0.5652], ["O", 0.0242, 0.0701, 0.494], ["O", 0.9619, 0.5168, 0.7421], ["O", 0.5811, 0.3452, 0.6695], ["O", 0.381, 0.8836, 0.9959], ["O", 0.5368, 0.7468, 0.5792], ["O", 0.6165, 0.2887, 0.5408], ["O", 0.738, 0.1414, 0.7994], ["Al", 0.0885, 0.835, 0.6863], ["O", 0.5439, 0.8673, 0.6618], ["O", 0.1641, 0.647, 0.9881], ["O", 0.9505, 0.188, 0.9279], ["O", 0.9576, 0.1908, 0.8441], ["O", 0.7132, 0.5365, 0.878], ["O", 0.8677, 0.9153, 0.4826], ["Al", 0.0789, 0.6293, 0.8476], ["Al", 0.4319, 0.2621, 0.8623], ["Al", 0.6218, 0.6103, 0.5419], ["O", 0.5146, 0.6866, 0.9559], ["Al", 0.649, 0.6324, 0.9308], ["O", 0.0795, 0.779, 0.8446], ["O", 0.8871, 0.3619, 0.9709], ["Al", 0.8045, 0.8694, 0.597], ["O", 0.922, 0.148, 0.7564], ["Hf", 0.2638, 0.4805, 0.8755], ["Al", 0.7613, 0.6167, 0.6288], ["O", 0.1202, 0.7054, 0.5929], ["O", 0.7392, 0.1865, 0.6161], ["O", 0.6204, 0.5999, 0.6526], ["O", 0.9218, 0.3913, 0.8778], ["O", 0.5588, 0.9963, 0.7843], ["O", 0.5965, 0.0638, 0.6851], ["O", 0.0749, 0.4778, 0.6535], ["Al", 0.8643, 0.7639, 0.9351], ["Al", 0.9674, 0.4554, 0.7933], ["O", 0.1791, 0.3356, 0.6032], ["O", 0.3534, 0.2398, 0.9099], ["O", 0.5387, 0.9853, 0.5835], ["O", 0.0099, 0.7647, 0.9517], ["O", 0.2829, 0.7842, 0.9263], ["Al", 0.2231, 0.1725, 0.9214], ["Al", 0.4162, 0.918, 0.7971], ["Al", 0.2698, 0.1094, 0.6596], ["Al", 0.1538, 0.7069, 0.9369], ["Al", 0.9285, 0.4424, 0.6413], ["Al", 0.9476, 0.8531, 0.8524], ["O", 0.1605, 0.3442, 0.8912], ["O", 0.9578, 0.9588, 0.8891], ["O", 0.2762, 0.5497, 0.5765], ["O", 0.2641, 0.969, 0.4903], ["Al", 0.0405, 0.3189, 0.8612], ["O", 0.5529, 0.1623, 0.8627], ["Al", 0.1589, 0.0366, 0.5162], ["O", 0.4001, 0.573, 0.7893], ["Al", 0.5876, 0.8636, 0.546], ["Al", 0.3541, 0.9135, 0.9428], ["O", 0.111, 0.6041, 0.5056]]}, "structure_after_r2scan": {"lattice_angstrom": [[11.782, 0.0, 0.0], [0.0, 11.782, 0.0], [0.0, 0.0, 31.439]], "sites_fractional": [["Ga", 0.9753, 0.99, 0.4443], ["In", 0.2763, 0.2651, 0.4763], ["Ga", 0.0062, 0.5169, 0.4732], ["In", 0.3289, 0.8109, 0.4829], ["Ga", 0.5184, 0.0012, 0.4635], ["In", 0.7057, 0.2365, 0.4794], ["Ga", 0.4926, 0.4838, 0.4582], ["In", 0.763, 0.7702, 0.4652], ["As", 0.1173, 0.3733, 0.4295], ["As", 0.3818, 0.1225, 0.4241], ["As", 0.1186, 0.8543, 0.4232], ["As", 0.3851, 0.6432, 0.4265], ["As", 0.6144, 0.3607, 0.4172], ["As", 0.8645, 0.1487, 0.4192], ["As", 0.6222, 0.8758, 0.4152], ["As", 0.8896, 0.6292, 0.4226], ["Ga", 0.0024, 0.2548, 0.3759], ["In", 0.2419, 0.9925, 0.377], ["Ga", 0.002, 0.7508, 0.3735], ["In", 0.2478, 0.5033, 0.3792], ["Ga", 0.4933, 0.2409, 0.3733], ["In", 0.7535, 0.0066, 0.3719], ["Ga", 0.5008, 0.7498, 0.3735], ["In", 0.7529, 0.5011, 0.3765], ["As", 0.1151, 0.125, 0.3279], ["As", 0.385, 0.375, 0.3279], ["As", 0.1151, 0.625, 0.3279], ["As", 0.385, 0.875, 0.3279], ["As", 0.6151, 0.125, 0.3279], ["As", 0.885, 0.375, 0.3279], ["As", 0.6151, 0.625, 0.3279], ["As", 0.885, 0.875, 0.3279], ["Ga", 0.0, 0.0, 0.2811], ["In", 0.25, 0.25, 0.2811], ["Ga", 0.0, 0.5, 0.2811], ["In", 0.25, 0.75, 0.2811], ["Ga", 0.5, 0.0, 0.2811], ["In", 0.75, 0.25, 0.2811], ["Ga", 0.5, 0.5, 0.2811], ["In", 0.75, 0.75, 0.2811], ["As", 0.1151, 0.375, 0.2342], ["As", 0.385, 0.125, 0.2342], ["As", 0.1151, 0.875, 0.2342], ["As", 0.385, 0.625, 0.2342], ["As", 0.6151, 0.375, 0.2342], ["As", 0.885, 0.125, 0.2342], ["As", 0.6151, 0.875, 0.2342], ["As", 0.885, 0.625, 0.2342], ["Ga", 0.0, 0.25, 0.1874], ["In", 0.25, 0.0, 0.1874], ["Ga", 0.0, 0.75, 0.1874], ["In", 0.25, 0.5, 0.1874], ["Ga", 0.5, 0.25, 0.1874], ["In", 0.75, 0.0, 0.1874], ["Ga", 0.5, 0.75, 0.1874], ["In", 0.75, 0.5, 0.1874], ["As", 0.1151, 0.125, 0.1405], ["As", 0.385, 0.375, 0.1405], ["As", 0.1151, 0.625, 0.1405], ["As", 0.385, 0.875, 0.1405], ["As", 0.6151, 0.125, 0.1405], ["As", 0.885, 0.375, 0.1405], ["As", 0.6151, 0.625, 0.1405], ["As", 0.885, 0.875, 0.1405], ["Ga", 0.9952, 0.0006, 0.093], ["In", 0.2451, 0.2565, 0.0929], ["Ga", 0.0058, 0.4927, 0.0939], ["In", 0.2516, 0.7506, 0.0934], ["Ga", 0.5051, 0.9921, 0.0949], ["In", 0.7577, 0.2428, 0.0925], ["Ga", 0.5046, 0.4985, 0.0954], ["In", 0.7529, 0.7478, 0.0928], ["As", 0.1055, 0.3693, 0.0425], ["As", 0.3902, 0.1228, 0.0531], ["As", 0.1158, 0.8838, 0.0474], ["As", 0.3824, 0.6133, 0.0503], ["As", 0.6325, 0.3843, 0.0498], ["As", 0.8821, 0.1159, 0.0374], ["As", 0.6163, 0.8712, 0.045], ["As", 0.8877, 0.6127, 0.0482], ["Ga", 0.9964, 0.2405, 0.9878], ["In", 0.231, 0.0403, 0.0061], ["Ga", 0.0319, 0.7193, 0.0108], ["In", 0.2578, 0.4873, 0.9997], ["Ga", 0.4961, 0.2646, 0.0148], ["In", 0.7389, 0.9899, 0.9908], ["Ga", 0.4701, 0.7583, 0.0074], ["In", 0.771, 0.4844, 0.9936], ["O", 0.4037, 0.6709, 0.6342], ["O", 0.0791, 0.7172, 0.7588], ["O", 0.6538, 0.9289, 0.855], ["O", 0.2671, 0.3666, 0.7443], ["Al", 0.0466, 0.832, 0.5855], ["O", 0.7123, 0.678, 0.8097], ["O", 0.5291, 0.2438, 0.9558], ["O", 0.0798, 0.9515, 0.5552], ["Al", 0.1411, 0.8075, 0.7945], ["O", 0.7277, 0.5562, 0.5745], ["O", 0.4936, 0.3688, 0.8866], ["O", 0.6056, 0.0923, 0.4984], ["Al", 0.21, 0.3042, 0.7899], ["O", 0.2701, 0.0287, 0.9402], ["O", 0.3428, 0.0175, 0.8254], ["Hf", 0.0791, 0.066, 0.7397], ["O", 0.9, 0.4612, 0.5099], ["Al", 0.648, 0.1902, 0.6626], ["O", 0.7581, 0.1881, 0.7035], ["Al", 0.9814, 0.65, 0.7286], ["O", 0.1238, 0.5912, 0.8989], ["O", 0.8764, 0.991, 0.6043], ["O", 0.1984, 0.1749, 0.5332], ["Al", 0.0489, 0.6108, 0.6306], ["Al", 0.3119, 0.9086, 0.6957], ["O", 0.7742, 0.6385, 0.9536], ["O", 0.7307, 0.7594, 0.6249], ["Al", 0.1344, 0.2023, 0.5829], ["O", 0.1384, 0.1798, 0.9699], ["Al", 0.6342, 0.4094, 0.8995], ["O", 0.3493, 0.43, 0.6442], ["Al", 0.8572, 0.2167, 0.8008], ["Al", 0.6163, 0.0537, 0.8254], ["Al", 0.3971, 0.6469, 0.5774], ["O", 0.846, 0.3541, 0.7773], ["Al", 0.4457, 0.2931, 0.6368], ["O", 0.7109, 0.2771, 0.9044], ["Hf", 0.9032, 0.9932, 0.5348], ["Al", 0.6267, 0.7837, 0.8366], ["O", 0.6935, 0.5098, 0.7334], ["O", 0.4154, 0.326, 0.5802], ["O", 0.6126, 0.7491, 0.7333], ["O", 0.3215, 0.2352, 0.6662], ["Al", 0.1857, 0.6357, 0.546], ["Al", 0.3358, 0.5015, 0.7447], ["O", 0.8708, 0.3661, 0.5929], ["Al", 0.8571, 0.3004, 0.9175], ["O", 0.2409, 0.5394, 0.7011], ["O", 0.6226, 0.4781, 0.9487], ["O", 0.7543, 0.8625, 0.9436], ["O", 0.9768, 0.0891, 0.6786], ["Al", 0.416, 0.7215, 0.9112], ["Hf", 0.579, 0.9072, 0.7223], ["O", 0.0149, 0.6914, 0.6757], ["O", 0.8206, 0.5266, 0.6681], ["Al", 0.8506, 0.2202, 0.5843], ["O", 0.9245, 0.5696, 0.6027], ["Al", 0.5068, 0.0037, 0.6375], ["O", 0.8764, 0.8784, 0.8036], ["O", 0.3077, 0.723, 0.5403], ["O", 0.3635, 0.9931, 0.6524], ["O", 0.2872, 0.7952, 0.8021], ["O", 0.4678, 0.8708, 0.9119], ["O", 0.1207, 0.9585, 0.7924], ["O", 0.7191, 0.9343, 0.5538], ["O", 0.5229, 0.1635, 0.6226], ["Al", 0.8578, 0.4912, 0.5598], ["O", 0.316, 0.4679, 0.9333], ["O", 0.1383, 0.1015, 0.8745], ["O", 0.4904, 0.5344, 0.5643], ["O", 0.4552, 0.5216, 0.7087], ["Hf", 0.629, 0.1177, 0.5635], ["O", 0.932, 0.5634, 0.8265], ["O", 0.8883, 0.3438, 0.6833], ["Al", 0.2024, 0.0546, 0.8245], ["O", 0.9885, 0.1662, 0.5881], ["O", 0.3756, 0.6285, 0.8707], ["O", 0.2232, 0.799, 0.6889], ["O", 0.4034, 0.3847, 0.4951], ["O", 0.4853, 0.8868, 0.5026], ["Al", 0.3774, 0.6818, 0.8179], ["O", 0.6372, 0.0375, 0.935], ["Al", 0.6258, 0.8943, 0.911], ["Al", 0.5555, 0.7288, 0.6348], ["O", 0.4069, 0.8998, 0.7373], ["Al", 0.828, 0.444, 0.7195], ["Al", 0.9225, 0.2113, 0.7008], ["O", 0.6259, 0.737, 0.8902], ["O", 0.0537, 0.8934, 0.6363], ["O", 0.4894, 0.7864, 0.8166], ["O", 0.3763, 0.3487, 0.9947], ["Al", 0.6035, 0.1712, 0.9163], ["Al", 0.764, 0.0888, 0.7439], ["Hf", 0.1924, 0.3653, 0.6816], ["Al", 0.7999, 0.6101, 0.8497], ["O", 0.7551, 0.9456, 0.7335], ["O", 0.1743, 0.1603, 0.7852], ["O", 0.2141, 0.0293, 0.7055], ["Al", 0.295, 0.4067, 0.5918], ["O", 0.5989, 0.4961, 0.5017], ["Al", 0.5065, 0.3934, 0.5388], ["O", 0.085, 0.2524, 0.7087], ["Al", 0.9856, 0.0848, 0.8853], ["O", 0.8033, 0.1489, 0.5372], ["O", 0.3187, 0.3229, 0.8293], ["O", 0.8633, 0.7264, 0.878], ["Al", 0.7103, 0.6569, 0.7528], ["O", 0.0682, 0.3507, 0.8058], ["Al", 0.5899, 0.4843, 0.69], ["O", 0.9995, 0.9066, 0.7234], ["Al", 0.4114, 0.3441, 0.9397], ["Al", 0.0093, 0.0403, 0.6275], ["Al", 0.3589, 0.5659, 0.6681], ["O", 0.1703, 0.5396, 0.824], ["O", 0.1596, 0.0956, 0.6212], ["O", 0.8455, 0.7144, 0.7373], ["O", 0.6606, 0.7342, 0.517], ["Al", 0.8732, 0.8605, 0.7502], ["O", 0.9115, 0.8125, 0.5631], ["O", 0.0218, 0.0678, 0.4941], ["O", 0.9541, 0.5089, 0.741], ["O", 0.5749, 0.3384, 0.6686], ["O", 0.375, 0.8771, 0.9946], ["O", 0.5317, 0.7388, 0.5777], ["O", 0.613, 0.2834, 0.5402], ["O", 0.728, 0.1334, 0.7977], ["Al", 0.0813, 0.8261, 0.6851], ["O", 0.537, 0.8598, 0.6603], ["O", 0.156, 0.6404, 0.9879], ["O", 0.9408, 0.1773, 0.9265], ["O", 0.9485, 0.1791, 0.8422], ["O", 0.7014, 0.5258, 0.8762], ["O", 0.8655, 0.9128, 0.4807], ["Al", 0.0649, 0.6195, 0.8481], ["Al", 0.4213, 0.2519, 0.8609], ["Al", 0.6146, 0.6053, 0.5412], ["O", 0.5053, 0.6773, 0.9543], ["Al", 0.6384, 0.6226, 0.9293], ["O", 0.0679, 0.7684, 0.8425], ["O", 0.8797, 0.354, 0.9692], ["Al", 0.799, 0.8631, 0.5949], ["O", 0.9134, 0.1395, 0.7549], ["Hf", 0.253, 0.4712, 0.8736], ["Al", 0.7559, 0.6104, 0.6277], ["O", 0.1124, 0.6979, 0.5911], ["O", 0.7334, 0.1792, 0.6151], ["O", 0.6145, 0.5934, 0.6516], ["O", 0.9116, 0.3785, 0.8757], ["O", 0.5492, 0.9879, 0.7827], ["O", 0.5902, 0.0561, 0.684], ["O", 0.0663, 0.4711, 0.652], ["Al", 0.8549, 0.7535, 0.9342], ["Al", 0.96, 0.4469, 0.792], ["O", 0.1766, 0.328, 0.6058], ["O", 0.3426, 0.2301, 0.9084], ["O", 0.5346, 0.9781, 0.5825], ["O", 0.0002, 0.7561, 0.9514], ["O", 0.2726, 0.7752, 0.9258], ["Al", 0.2127, 0.1622, 0.9203], ["Al", 0.4065, 0.9084, 0.7953], ["Al", 0.264, 0.1013, 0.6591], ["Al", 0.1432, 0.6983, 0.9366], ["Al", 0.9199, 0.4359, 0.6402], ["Al", 0.936, 0.8424, 0.8508], ["O", 0.1501, 0.3351, 0.8892], ["O", 0.9462, 0.9482, 0.8874], ["O", 0.2682, 0.5422, 0.5761], ["O", 0.2617, 0.9671, 0.4909], ["Al", 0.0311, 0.3075, 0.8591], ["O", 0.543, 0.153, 0.8613], ["Al", 0.1557, 0.0338, 0.5169], ["O", 0.3853, 0.5613, 0.7891], ["Al", 0.5825, 0.8568, 0.5447], ["Al", 0.3449, 0.9049, 0.9417], ["O", 0.1086, 0.5983, 0.5035]]}, "definitions": "The barrier for holes is the channel's valence edge less the insulator's, and that for electrons is the insulator's conduction edge less the channel's. By our own rule, the glass's valence edge passes over one filled level for every 20 anions, which in oxides usually puts it 0.2 to 0.7 eV under the highest, and with nitrogen can put it further. Its conduction edge passes over up to as many empty levels that are spread over fewer than ten atoms.", "run_times": ["r²SCAN and HSE06 on the channel's crystal in our DFT code (8 atoms): 279 s on 16 vCPUs (AMD EPYC).", "melt, quench and vibrations of the glass with PET-MAD, 6 runs (120 atoms): 1,011 to 3,952 s each on 4 vCPUs (AMD EPYC, Intel Xeon).", "r²SCAN relaxation of the glass in our DFT code, 6 runs (120 atoms): 106 to 282 s each on 16 vCPUs (AMD EPYC, Intel Xeon).", "levels of the glass in our DFT code, once with HSE06 and twice with dielectric-dependent PBE0, 6 runs (120 atoms): 231 to 403 s each on 16 vCPUs (AMD EPYC, Intel Xeon).", "melt and quench of the insulator on the channel with PET-MAD, 10 runs (263 atoms): 598 to 1,430 s each on 16 vCPUs (AMD EPYC, Intel Xeon).", "r²SCAN relaxation of the stack in our DFT code, 10 runs (263 atoms): 203 to 567 s each on 16 vCPUs (AMD EPYC, Intel Xeon)."]}